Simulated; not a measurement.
{"formula": "Hf4Rh5Ir", "space_group": "C2/m", "property": "relaxed structure and formation energy", "method": {"name": "r²SCAN", "program": "dft", "known_error": "On alloys and other crystals with few anions or none in our tests, it missed measured formation enthalpies by 0.05 eV per atom and volumes by 1.5% on average. Its competing phases and elements may have used any of our builds. Put on one zero, their energies agreed within 0.13 meV per atom in nine of ten, but about one magnetic run in fifty ended in another state."}, "notes": ["A learned potential took the relaxation's first steps, and DFT finished it. No distortion of lower symmetry was looked for, except any that an order of spins or orbitals brings, so the crystal may be unstable against one.", "The values with spin–orbit coupling rest on a further run, with no atom moved. All the others leave it out.", "The hull is built from a list of measured and predicted phases of these elements, in the same method. Most of those were relaxed by a learned potential and then loosely by DFT, which in a few left the potential's cell as it was.", "In our tests the cohesive energies of 22 transition metals missed by 0.4 eV per atom on average, and a compound carries its elements' errors in proportion.", "The states at the Fermi level are averaged over about 0.1 eV.", "A label such as Hf1 counts that element's sites, in the structure's order.", "The formation energy is relative to hcp Hf, fcc Rh and fcc Ir.", "Our list of phases has no other structure of this formula, so none was compared."], "structure": {"cell": {"a": 14.717, "b": 4.264, "c": 5.587, "beta": 110.84}, "sites": [["Hf", "4i", 0.1968, 0, 0.6247], ["Hf", "4i", 0.4183, 0, 0.1601], ["Rh", "2a", 0, 0, 0], ["Rh", "4i", 0.2052, 0, 0.1197], ["Rh", "4i", 0.3859, 0, 0.6505], ["Ir", "2c", 0, 0, 0.5]], "relaxed_in": "r²SCAN", "before_relaxation": {"source": "a calculated one from the Alexandria database", "space_group": "C2/m", "cell": {"a": 14.809, "b": 4.285, "c": 5.624, "beta": 110.83}, "sites": [["Hf", "4i", 0.1968, 0, 0.625], ["Hf", "4i", 0.4183, 0, 0.1606], ["Rh", "2a", 0, 0, 0], ["Rh", "4i", 0.2052, 0, 0.1192], ["Rh", "4i", 0.3859, 0, 0.6505], ["Ir", "2c", 0, 0, 0.5]]}}, "values": {"formation_energy_eV_per_atom": -0.955, "energy_above_hull_meV_per_atom": 12, "cohesive_energy_eV_per_atom": 6.93, "band_gap_eV": 0.0, "states_at_fermi_level_per_eV_per_atom": 0.36, "unenhanced_sommerfeld_coefficient_mJ_per_K2_per_mol_of_atoms": 0.84, "density_g_per_cm3": 14.4, "volume_Å3_per_atom": 16.38, "magnetic_order": "none", "formation_energy_with_spin_orbit_eV_per_atom": -0.958, "band_gap_with_spin_orbit_eV": 0.0, "states_at_fermi_level_with_spin_orbit_per_eV_per_atom": 0.36, "dimensions_of_bonding": 3, "is_polar": false, "nearest_neighbours_Å": {"Hf–Rh": 2.66, "Hf–Ir": 2.73}, "neighbours": {"Hf1": "7 Rh at 2.66 to 2.87 Å, 1 Ir at 2.73 Å and 5 Hf (2 at 3.21, 2 at 3.24 and 1 at 3.55 Å)", "Hf2": "8 Rh at 2.69 to 3.06 Å, 2 Ir at 2.82 Å and 4 Hf (2 at 3.21, 1 at 3.47 and 1 at 3.55 Å)", "Rh1": "4 Hf at 2.75 Å, 2 Ir at 2.79 Å and 6 Rh (2 at 2.85 and 4 at 2.97 Å) [cuboctahedron]", "Rh2": "7 Hf at 2.68 to 3.06 Å and 6 Rh at 2.85 to 3.20 Å", "Rh3": "6 Hf at 2.66 to 2.94 Å, 5 Rh (2 at 2.97, 2 at 3.04 and 1 at 3.20 Å) and 2 Ir at 3.01 Å", "Ir": "6 Hf (2 at 2.73 and 4 at 2.82 Å) and 6 Rh (2 at 2.79 and 4 at 3.01 Å) [cuboctahedron]"}, "lowest_mixture_of_other_formulas": [{"formula": "Hf3Rh5", "space_group": "Pbam", "share_of_atoms": 0.8, "formation_energy_eV_per_atom": -0.945, "structure_is_from": "the Materials Project"}, {"formula": "HfIr", "space_group": "Cmcm", "share_of_atoms": 0.2, "formation_energy_eV_per_atom": -1.053, "structure_is_by_analogy": true}], "energy_above_that_mixture_meV_per_atom": 12}, "notes_on_the_results": {"notes": ["The relaxed crystal is itself among the listed phases, one from Alexandria.", "No lower state came from starting with parallel or opposed spins."]}, "run_times": {"relaxation_and_ground_state": ["The learned potential PET-MAD, first guess at the structure, which DFT may not use (10 atoms): 15 s on 4 vCPUs (AMD EPYC).", "r²SCAN single point, 5 runs (10 atoms): from 12 s (200 k-points, light settings) to 18 s (72 k-points, spin-polarised) on 4 vCPUs (AMD EPYC), summing to 78 s.", "r²SCAN single point, 8 runs: from 10 s (10 atoms, 200 k-points, spin-polarised, light settings) to 35 s (20 atoms, 120 k-points, spin-polarised, light settings) on 16 vCPUs (AMD EPYC), summing to 2.8 min.", "r²SCAN relaxation, 2 runs (10 atoms): 18 s (243 k-points, 6 steps) and 29 s (576 k-points, 4 steps) on 16 vCPUs (AMD EPYC).", "r²SCAN single point with band energies (10 atoms, 315 k-points, bands at 372 k-points): 21 s on 16 vCPUs (AMD EPYC).", "r²SCAN single point with density of states (10 atoms, 128 k-points, 1,024-point k-mesh for the density of states): 15 s on 16 vCPUs (AMD EPYC).", "r²SCAN+SOC single point with density of states (10 atoms, 128 k-points, 1,024-point k-mesh for the density of states): 64 s on 16 vCPUs (AMD EPYC).", "Together these used 90 vCPU-minutes."]}}